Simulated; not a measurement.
{"step": "Si–H + HCl → Si–Cl + H₂", "site": "a dangling bond on Si, backed by two Si and one O", "place": "0.5 Å into the Si from interface 4, the lower (001) face of Si under SiO₂", "stack": "HfO₂/SiO₂ on Si(001)", "series": ["a molecule that takes the H off one passivated site (at H114, a dangling bond on Si, backed by two Si and one O) in a stack of HfO₂/SiO₂ on Si(001), by the molecule", "the step X–H + HCl → X–Cl + H₂ (X is the site's own atom), at the dangling bonds in a stack of HfO₂/SiO₂ on Si(001)", "X–H + HCl → X–Cl + H₂ (X is the site's own atom), at the dangling bond that H114 leaves in a stack of HfO₂/SiO₂ on Si(001), and in stacks of the same bonding, by the channel's share of Ge"], "model": "The clean cell has 289 atoms and is 10.9 × 10.9 Å in the plane. It repeats 16 Å of Si, 6 Å of amorphous SiO₂, 10 Å of amorphous HfO₂ and 6 Å of amorphous SiO₂, with no vacuum. The cell is a periodic stack of 16 Å of Si(001), at its own r²SCAN lattice in the plane, and 10 Å of amorphous HfO₂, of about 9.5 g/cm³, with 6 Å of amorphous SiO₂ between them on each side. The channel's two faces have 24 Si–O and 4 Si–H bonds, and 2 Si–Si between their own atoms. The film has just enough oxygen to close every shell. The learned potentials NEP89 and PET-MAD melted the film and cooled it over about 160 ps, with restraints that kept the faces' chosen bonds, the layers and a small dipole, and kept it from crystallising. It was chosen from several such quenches for a clean gap and a weak field in the channel, in r²SCAN. r²SCAN made and undid 24 defects in it, to let it settle, and relaxed its atoms and its period. A real interface has many local structures, and this is only one model.", "method": "Plane-wave PAW DFT in our DFT code, with waves that fade out about a cutoff of 510 eV and end at 561, the one k-point (¼, ¼, ¼) and 0.01 eV of Gaussian smearing. A model of springs sketched routes for this step, with its possible partners and the sides from which they meet. PET-MAD and another learned potential followed those, and proposed 8 routes. The meta-GGA r²SCAN took a single point at each one's top, and relaxed the ends of each, with all atoms free in a fixed lattice. It ran a climbing-image nudged elastic band of five inner images on 2 of them, and the one with about the lowest top is given, with a preference for the named bonds and for low ends. The screened hybrid HSE06 then relaxed that route's ends and band again. The values in the double range-separated hybrid HISS are single points on HSE06's structures. The values in r²SCAN+rVV10 and the GGA RPBE are single points on r²SCAN's structures. The periodic images of each stage's fitted dipole are removed by this study's own model of layered dielectrics. Every functional's start, top and end were solved with a search for lower electronic states. This is one step at one site of one model, and another mechanism can be lower. The energies have no vibrations, tunnelling or temperature.", "known_errors": "Against 10 measured activation energies of H₂'s reaction with dangling bonds and of the H's loss, with zero-point terms, HSE06 was 0.35 eV off on average (16% of their size). That missed our marks, but beat predicting no change between like cases. The others' mean misses were: HISS 0.36 eV (17%), r²SCAN 0.39 eV (18%). At the Si and Ge of a channel, its barriers counted from H₂ in the gas were on average 0.33 eV too low (21%), and its energies to free an H atom 0.48 eV too high (18%). Some of the measured barriers count from H₂ dissolved in the oxide, which could move that first error by 0.1 eV (6%) either way. Those are all in Si, SiGe, SiC or SiO₂, and no other material's, passivant's or step's energy was checked. In 162 cases drawn at random, a wider search from another seed found a top over 0.1 eV lower in r²SCAN for 11, by up to 1.05 eV (65% of its barrier). In 124 cases, VASP's r²SCAN barrier on the same structures differed by 0.01 eV on average (0.9%). A site alone was relaxed once from the clean stack's structure, with no search for lower forms. ", "conventions": "The reaction energy is the end's less the start's. Each is this route's own local minimum, with the reactants or the products side by side, and their lowest form can lie well under it. Atoms keep their numbers in the clean stack, but for added ones and the site's own H, which follow those, and z runs across the layers. Each near atom is given in one periodic image, so a bond may cross the cell's edge. An IAO charge is an atom's charge in our DFT code's intrinsic atomic orbitals.", "bonds_in_HSE06": {"broken": ["Si4–H290", "Hf266–Cl291", "Cl291–H292"], "formed": ["Si4–Cl291", "H290–H292"]}, "barrier_eV": {"HSE06": 1.14, "HISS": 1.24, "r²SCAN": 0.95, "r²SCAN+rVV10": 0.93, "RPBE": 0.85}, "reverse_barrier_eV": {"HSE06": 1.4, "HISS": 1.49, "r²SCAN": 1.26, "r²SCAN+rVV10": 1.22, "RPBE": 1.19}, "reaction_energy_eV": {"HSE06": -0.27, "HISS": -0.26, "r²SCAN": -0.31, "r²SCAN+rVV10": -0.29, "RPBE": -0.33}, "eV over the neutral passivated site alone and HCl in the gas": {"start": {"HSE06": -0.16, "HISS": -0.26, "r²SCAN": -0.41, "r²SCAN+rVV10": -0.71, "RPBE": 0.37}, "top": {"HSE06": 0.97, "HISS": 0.98, "r²SCAN": 0.55, "r²SCAN+rVV10": 0.21, "RPBE": 1.23}, "end": {"HSE06": -0.43, "HISS": -0.51, "r²SCAN": -0.71, "r²SCAN+rVV10": -1.01, "RPBE": 0.04}}, "eV over the neutral passivated site alone and H₂ in the gas": {"start": {"HSE06": 0.53, "HISS": 0.47, "r²SCAN": 0.49, "r²SCAN+rVV10": 0.37, "RPBE": 0.87}, "top": {"HSE06": 1.66, "HISS": 1.71, "r²SCAN": 1.44, "r²SCAN+rVV10": 1.3, "RPBE": 1.72}, "end": {"HSE06": 0.26, "HISS": 0.21, "r²SCAN": 0.18, "r²SCAN+rVV10": 0.07, "RPBE": 0.54}}, "reaction_energy_between_the_separated_parts_eV": {"HSE06": -0.69, "HISS": -0.73, "r²SCAN": -0.89, "r²SCAN+rVV10": -1.08, "RPBE": -0.49}, "agreement_of_the_functionals": {"spread_of_the_barrier": "0.39 eV, or 34% of HSE06's barrier", "all_give_the_reaction_energy_one_sign": true}, "paths": {"HSE06": {"distance_along_it_angstrom": [0.0, 2.23, 3.72, 6.06, 8.1, 11.61, 14.28], "uncorrected_energy_eV": [0.0, 0.13, 0.76, 1.28, -0.04, -0.11, -0.27], "lengths_angstrom": {"Si4–H290": [1.48, 1.49, 1.77, 2.99, 3.6, 3.4, 3.53], "Si4–Cl291": [3.65, 3.86, 3.89, 3.1, 2.06, 2.05, 2.06], "Hf266–Cl291": [2.72, 2.74, 2.56, 2.67, 4.25, 4.66, 4.38], "H290–H292": [3.02, 2.0, 0.85, 0.74, 0.74, 0.74, 0.74], "Cl291–H292": [1.32, 1.29, 1.87, 2.55, 2.63, 2.62, 2.85]}}, "r²SCAN": {"distance_along_it_angstrom": [0.0, 2.31, 3.97, 6.32, 8.26, 11.52, 14.29], "uncorrected_energy_eV": [0.0, 0.14, 0.67, 1.09, -0.07, -0.11, -0.31], "lengths_angstrom": {"Si4–H290": [1.48, 1.48, 1.79, 3.04, 3.37, 3.39, 3.52], "Si4–Cl291": [3.65, 3.78, 3.9, 3.1, 2.07, 2.06, 2.07], "Hf266–Cl291": [2.72, 2.76, 2.55, 2.67, 4.21, 4.61, 4.37], "H290–H292": [3.0, 2.17, 0.85, 0.74, 0.74, 0.74, 0.74], "Cl291–H292": [1.33, 1.29, 1.9, 2.62, 2.75, 2.55, 2.86]}}}, "hydrogen's_vibrations_in_r²SCAN": {"moving_atoms_with_all_others_held": ["H290", "H292"], "harmonic_modes_per_cm": {"start": [556, 639, 650, 765, 2206, 2321], "top": [205, 256, 298, 401, 469, 4385], "end": [263, 305, 352, 399, 539, 4461]}, "note": "The top's unstable mode needs atoms that are held here, so it isn't among these, and the top's zero-point term keeps a mode too many.", "zero_point_energy_to_add_eV": {"barrier": {"H": -0.07, "D": -0.049}, "reverse_barrier": {"H": -0.019, "D": -0.013}, "reaction_energy": {"H": -0.051, "D": -0.036}}}, "rates": {"about": "Estimates as (kT/h) exp(−barrier/kT), with any zero-point term above, and with no entropy or tunnelling. They are for atoms that already lie as at that end, so the supply of a reactant isn't in them. A barrier under 0.15 eV has none, nor has a path with no top between its ends, or an end that is held or that lies over a dip. The isotope ratio is from the harmonic partition functions of the modes above. An error of 0.1 eV is a factor of 18 at 125 °C, and of 6 at 400 °C.", "forward at 125 °C": {"log10_per_second": {"HSE06": -0.6, "HISS": -1.9, "r²SCAN": 1.8, "r²SCAN+rVV10": 2.0, "RPBE": 3.0}, "spread_in_decades": 4.9, "rate_over_that_with_D_for_every_moving_H": 1.0}, "forward at 400 °C": {"log10_per_second": {"HSE06": 5.1, "HISS": 4.4, "r²SCAN": 6.6, "r²SCAN+rVV10": 6.7, "RPBE": 7.3}, "spread_in_decades": 2.9, "rate_over_that_with_D_for_every_moving_H": 0.9}, "reverse at 125 °C": {"log10_per_second": {"HSE06": -4.6, "HISS": -5.7, "r²SCAN": -2.8, "r²SCAN+rVV10": -2.3, "RPBE": -1.9}, "spread_in_decades": 3.8, "rate_over_that_with_D_for_every_moving_H": 1.1}, "reverse at 400 °C": {"log10_per_second": {"HSE06": 2.8, "HISS": 2.1, "r²SCAN": 3.9, "r²SCAN+rVV10": 4.2, "RPBE": 4.4}, "spread_in_decades": 2.3, "rate_over_that_with_D_for_every_moving_H": 1.0}}, "electrons_in_HSE06": {"gap of Si, eV": 1.13, "start": {"iao_charges": {"H290": -0.12, "Cl291": -0.11, "H292": 0.25, "Si4": 0.69}}, "top": {"iao_charges": {"H290": -0.04, "Cl291": -0.47, "H292": 0.04, "Si4": 0.88}, "localised orbitals over the valence edge of Si": [{"eV": -2.82, "spin": "both", "filling": 1.0, "largest_shares": {"Cl291": 0.5}}, {"eV": -2.47, "spin": "both", "filling": 1.0, "largest_shares": {"Cl291": 0.2, "O155": 0.08}}, {"eV": 0.73, "spin": "both", "filling": 0.0, "largest_shares": {"Si4": 0.39, "Si10": 0.08, "Si15": 0.07, "Cl291": 0.06}}]}, "end": {"iao_charges": {"H290": 0.0, "Cl291": -0.29, "H292": -0.01, "Si4": 0.85}}}, "ends_in_HSE06": {"start": [{"atom": "H290", "bonds_angstrom": {"Si4": 1.478}}, {"atom": "Cl291", "bonds_angstrom": {"H292": 1.317, "Hf266": 2.723}, "bond_angles_degrees": [116.4]}, {"atom": "H292", "bonds_angstrom": {"Cl291": 1.317}}, {"atom": "Si4", "bonds_angstrom": {"H290": 1.478, "O110": 1.642, "Si10": 2.324, "Si15": 2.33}, "bond_angles_degrees": [105.0, 105.3, 107.8, 110.4, 111.1, 117.2]}], "end": [{"atom": "H290", "bonds_angstrom": {"H292": 0.74}}, {"atom": "Cl291", "bonds_angstrom": {"Si4": 2.06}}, {"atom": "H292", "bonds_angstrom": {"H290": 0.74}}, {"atom": "Si4", "bonds_angstrom": {"O110": 1.618, "Cl291": 2.06, "Si10": 2.331, "Si15": 2.345}, "bond_angles_degrees": [101.7, 105.3, 106.4, 110.7, 115.4, 115.9]}]}, "near_atoms_in_HSE06_angstrom": {"start": {"H292": [-0.83, 0.87, -2.12], "H290": [-1.53, 0.61, 0.81], "Cl291": [-1.97, 0.35, -1.71], "O177": [1.76, -1.6, -1.33], "O115": [0.71, 2.61, 0.47], "O199": [0.69, 1.88, -2.05], "Si4": [-2.28, -0.05, 1.9], "O117": [0.36, -3.06, 0.41], "Si7": [0.8, -2.47, 1.87], "Si185": [0.35, 3.09, -1.01], "Si257": [0.99, -3.0, -1.09], "Si15": [-0.76, -1.28, 3.17], "O152": [-1.25, 3.44, -1.04], "O223": [-0.29, -3.21, -2.07], "O110": [-3.33, -1.16, 1.31], "O192": [-0.86, -1.51, -3.93], "Si211": [0.97, 2.09, -3.68], "O134": [0.06, 0.88, -4.29], "Si166": [0.31, -0.65, -4.72], "Si198": [-1.07, -3.1, -3.5], "Hf266": [-3.38, -1.04, -3.58], "Si10": [-3.59, 1.5, 3.03], "O155": [-4.17, -1.44, -1.78], "O210": [0.37, 3.55, -3.95], "O145": [-2.72, -3.05, -3.61], "Si3": [-4.36, -2.36, 1.72], "O112": [-2.05, -5.26, 0.06], "O267": [-3.24, 2.95, -3.73], "O113": [-4.61, -3.14, 0.32], "O187": [-4.35, 0.8, -3.93], "Si2": [-2.36, 5.3, 1.66], "Si203": [-5.08, -2.62, -1.15], "Si19": [-4.88, 0.09, 4.39]}, "top, those over 0.1 Å from the start": {"H292": [0.0, 0.0, 0.0], "H290": [0.28, 0.23, 0.65], "Cl291": [-2.19, 0.31, -1.27], "O199": [0.85, 1.94, -2.05], "Si4": [-2.46, -0.21, 1.77], "Si15": [-0.77, -1.29, 3.03], "O110": [-3.49, -1.33, 1.31], "O192": [-0.84, -1.46, -3.82], "Hf266": [-3.38, -0.95, -3.3], "Si10": [-3.62, 1.5, 2.88], "O155": [-4.3, -1.58, -1.67], "Si3": [-4.53, -2.55, 1.72], "O113": [-4.79, -3.35, 0.35], "Si203": [-5.23, -2.78, -1.13]}, "end, those over 0.1 Å from the start": {"H292": [-2.21, -2.23, -0.4], "H290": [-1.86, -2.87, -0.29], "Cl291": [-1.56, 0.52, 0.04], "O199": [0.85, 1.94, -2.03], "Si4": [-2.37, -0.1, 1.83], "O117": [0.46, -3.12, 0.38], "O223": [-0.2, -3.25, -2.11], "O110": [-3.52, -1.16, 1.44], "O192": [-0.92, -1.46, -3.81], "Si166": [0.27, -0.63, -4.63], "Si3": [-4.48, -2.43, 1.77], "O187": [-4.24, 0.8, -3.88]}}, "other_routes_in_r²SCAN": ["Its top lies 0.23 eV over the given one's, and in it O155–H292 also breaks and Cl291–H292 doesn't change as named."], "run_times": ["r²SCAN relaxation in our DFT code (289 atoms): 156 s on 16 vCPUs (AMD EPYC).", "r²SCAN single point with a search for lower states in our DFT code, 5 runs (289 to 291 atoms): 184 to 363 s each on 32 vCPUs (AMD EPYC).", "sketches of the reaction's routes from a model of springs: 3 s on 2 vCPUs (AMD EPYC).", "searches for saddles and their ends with a learned potential, and not DFT (291 atoms): 119 s on one shared H100.", "r²SCAN single point in our DFT code, 8 runs (291 atoms): 64 to 92 s each on 16 vCPUs (AMD EPYC).", "r²SCAN relaxation of a reaction's end in our DFT code, 17 runs (289 to 291 atoms): 143 to 470 s each on 16 vCPUs (AMD EPYC).", "search of the reaction's routes with the learned potential PET-MAD (291 atoms): 1,115 s on 16 vCPUs (AMD EPYC).", "r²SCAN elastic band in our DFT code, 2 runs (291 atoms): 1,008 to 2,052 s each on 32 vCPUs (AMD EPYC).", "HSE06 relaxation in our DFT code (289 atoms): 481 s on 32 vCPUs (AMD EPYC).", "HSE06 single point with a search for lower states in our DFT code (289 atoms): 74 s on one H100.", "HSE06 relaxation of a reaction's end in our DFT code, 2 runs (291 atoms): 21 to 22 s each on one H200.", "HSE06 elastic band in our DFT code (291 atoms): 261 s on one H200.", "HSE06 single point with a search for lower states in our DFT code, 4 runs (289 to 291 atoms): 71 to 76 s each on one H200.", "HSE06 relaxation of a reaction's end in our DFT code (289 atoms): 25 s on one H100.", "HISS single point with a search for lower states in our DFT code, 4 runs (289 to 291 atoms): 91 to 100 s each on one H200.", "HISS single point with a search for lower states in our DFT code (289 atoms): 100 s on one H100.", "RPBE single point with a search for lower states in our DFT code, 5 runs (289 to 291 atoms): 87 to 235 s each on 32 vCPUs (AMD EPYC, Intel Xeon).", "r²SCAN+rVV10 single point with a search for lower states in our DFT code, 5 runs (289 to 291 atoms): 104 to 530 s each on 32 vCPUs (AMD EPYC, Intel Xeon).", "r²SCAN displacements of hydrogen in our DFT code, 3 runs (291 atoms): 425 to 550 s each on 16 vCPUs (AMD EPYC)."]}